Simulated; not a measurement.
{"material": "amorphous Hf₀.₅Pr₀.₅O₁.₂₇N₀.₃₂ on GaN", "family": "amorphous insulators on GaN and silicon carbide", "design": {"channel": "GaN", "host": "Hf", "guest": "Pr", "share": 0.5, "nitrogen": 0.2}, "what": "band alignment of amorphous Hf₀.₅Pr₀.₅O₁.₂₇N₀.₃₂ on GaN(0001)", "method": "The line-up is the mean of 10 stacks in r²SCAN, and the insulator's edges are the median of 6 vibrating cells in dielectric-dependent PBE0. All were quenched with the learned potential PET-MAD. The channel's edges are HSE06's, with spin–orbit coupling. The code is our DFT code, but for the channel's lattice and spin–orbit shift and the permittivity, which are VASP's. The interfaces are abrupt, with no interlayer. A stack has a gap if r²SCAN gives it over 0.3 eV at its one k-point. The others are averaged in, and the barriers are unsound if they are the majority. The optical permittivity is from r²SCAN in VASP.", "check_against_measurements": {"summary": "Barriers for holes were compared with 18 photoemission values from three groups, mostly of simple oxides on GaN. A change of insulator within one group's values was 0.63 eV off, against 1.03 eV for predicting no change, but among the metal oxides alone it was hardly better than predicting no change. Barriers for electrons failed the same check (1.6 eV off, no better than no change), and oxynitrides, the interface's own dipole and the other properties are unchecked.", "properties": {"barrier for holes": {"bar": "missed, with an error in a change of 0.63 eV, where 0.5 was allowed and predicting no change gives 1.03", "least_change_taken_as_resolved": "0.65 eV"}}, "failed": {"barrier for electrons": "an error in a change of 1.63 eV, against a bar of 0.50 and 1.60 for predicting no change"}}, "known_limit": "Against 12 measured cases on GaN and SiC, ten of this method's conduction edges were within about 0.8 eV, as often high as low. MgO's was about 3 eV too low, and that of an oxide of Al and Ti 1.5 eV too high. So a change in the barrier for electrons between insulators was no better than predicting none. Where our DFT code holds a lanthanide's 4f shell in the core, it uses pslibrary's PAW files with an added f projector. That projector was set by agreement with VASP, so a repeat in VASP isn't wholly independent.", "caveats": ["The learned potential treated Pr as La. DFT has Pr with its 4f shell in the core, so the edges leave out any 4f levels.", "By our own rule, a cell is partly crystallised if its cations' strongest Bragg peak is over half a perfect crystal's. Glassy ones have 0.15 to 0.4 of it, and some lie between.", "The hybrid's gaps of these glasses can miss those of real films by about 2 eV either way. Silica's is 9.9 eV against a measured 8.9 (Afanas'ev and Stesmans, 2000), and MgO's barriers on GaN are 2.3 eV for holes and 0.1 for electrons, against a measured 1.2 and 2.8 (Supardan and colleagues, 2019)."], "against_photoemission": "This very pair wasn't compared. In the check's HfO₂ on GaN, the barrier for holes is 0.31 eV above the median of 2 series of measurements (whose values span 1.3 eV). Nitrogen moves the valence edge, and this design may miss by another amount.", "percent_of_stacks_with_a_gap": 100.0, "channel_gap_ev": 3.154, "values": {"electron_barrier_ev": 1.495, "hole_barrier_ev": -0.371, "insulator_gap_ev": 4.278, "density_g_cm3": 7.704, "optical_permittivity": 4.69}, "standard_errors_of_sampling": {"electron_barrier_ev": 0.136, "hole_barrier_ev": 0.108, "insulator_gap_ev": 0.114, "density_g_cm3": 0.053, "optical_permittivity": 0.036}, "partly_crystallised_but_counted_with_the_rest": {"stacks": "0 of 10", "cells_of_the_glass": "0 of 6"}, "definitions": "The barrier for holes is the channel's valence edge less the insulator's, and that for electrons is the insulator's conduction edge less the channel's. By our own rule, the glass's valence edge passes over one filled level for every 20 anions, which in oxides usually puts it 0.2 to 0.7 eV under the highest, and with nitrogen can put it further. Its conduction edge passes over up to as many empty levels that are spread over fewer than ten atoms.", "run_times": ["r²SCAN and HSE06 on the channel's crystal in our DFT code (4 atoms): 11 s on 16 vCPUs (Intel Xeon).", "melt, quench and vibrations of the glass with PET-MAD, 6 runs (98 atoms): 1,657 to 2,570 s each on 4 vCPUs (AMD EPYC).", "r²SCAN relaxation of the glass in our DFT code, 6 runs (98 atoms): 226 to 1,152 s each on 16 vCPUs (Intel Xeon).", "levels of the glass in our DFT code, once with HSE06 and twice with dielectric-dependent PBE0, 6 runs (98 atoms): 618 to 1,307 s each on 16 vCPUs (Intel Xeon).", "melt and quench of the insulator on the channel with PET-MAD, 10 runs (280 atoms): 1,092 to 2,115 s each on 16 vCPUs (AMD EPYC).", "r²SCAN relaxation of the stack in our DFT code, 10 runs (370 atoms): 598 to 1,715 s each on 16 vCPUs (Intel Xeon)."]}